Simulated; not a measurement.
{"subject": "Diffusion of one Os adatom on monolayer 1T-PtS₂", "series": ["Adatoms on monolayer 1T-PtS₂, in which the adatom changes", "Os adatoms on free-standing monolayers, in which the monolayer changes"], "substrate": "The cell has Pt₁₆S₃₂ and one adatom, in 14.09 × 14.09 Å at 60°, and is 18.0 Å high. The sheet is free-standing, with no atom held, and its unstrained r²SCAN+rVV10 lattice constant is 3.523 Å. The clean slab was relaxed in each semilocal method, also from one random shake, which found nothing lower by over 0.02 eV.", "method": {"r²SCAN+rVV10": "Plane-wave PAW in the DFT code, with a cutoff of 570 eV (the middle of a smooth one), 2 × 2 k-points centred on Γ, Gaussian smearing of 0.01 eV extrapolated to zero, and a dipole correction. Spin is collinear, with a free moment. Each site and saddle is converged to 0.03 eV/Å on DFT's own forces, and each saddle's DFT curvature along its path is negative or nearly zero, unless a doubt says otherwise. Forces had an SCF tolerance of 1e-6 eV an atom, which is looser than the default. Each energy had the default, and the program's search for lower electronic states.", "rev-vdW-DF2": "Converged in the same way at its own lattice constant (+0.8%), with a cutoff of 420 eV. r²SCAN+rVV10's points didn't give its barriers, so it had a search of its own, from those paths.", "PBEsol": "Converged in the same way at its own lattice constant (+0.3%), with a cutoff of 420 eV. r²SCAN+rVV10's points didn't give its barriers, so it had a search of its own, from those paths.", "HSE06+D3(BJ)": "Single points on r²SCAN+rVV10's structures, at 420 eV, with the search for lower electronic states. D3 has its published weights, under which its coefficients can jump along a path, so the barriers are HSE06's without it. Only each route's highest saddle was repeated.", "search": "The learned potential PET-MAD-S v1.6.0 and then PET-OMat-S v1.0.0, corrected to this case's 117 r²SCAN+rVV10 points, proposed the structures. From 8 unlike places it found 10 sites and traced 28 paths between sites. Exchange with the surface's atoms isn't covered. Every energy here is DFT's, but which sites a saddle joins, and the stability of each point in other directions, rest on that corrected potential.", "left_out": "The energies have no zero-point or thermal part, and no spin–orbit coupling. The cell is neutral, and the surface has no defects but those named."}, "known_errors": ["Against 87 measured barriers on flat faces, mostly of metals, r²SCAN+rVV10's median error is 26% (0.08 eV), more often too high than too low, which misses our mark of 20%. Between cases that share an adatom or a substrate and differ by over 0.1 eV, it has the right order in 169 of 186 pairs, with a mean error of 47% of the mean difference. The measurements have errors too, and those of different laboratories sometimes differ severalfold. Only 9 of them aren't on metals (Ge(001), Si(001), TiO2(110), graphene), and there the median error is 31% (0.09 eV), or 26% in PBEsol.", "Against 26 measured adsorption energies of metal atoms, nearly all on metals, r²SCAN+rVV10's median error is 26% (0.53 eV; always guessing the measured median gives 15%), and it binds too strongly in 21. That misses our mark of 10%.", "A harder search from other starts, begun on another potential, was made for 10 random cases of this sort. It changed 1 of 8 barriers by over 0.03 eV (+0.03 eV), and 1 more had a value in only one of the searches. Rearranged structures are only met by chance, and it met one over 0.1 eV below the usual search's lowest in none of those cases. In one its lowest site was 0.4 eV (15%) higher.", "In 5 random cases on sheets, a wider cell changed barriers by a mean of 0.01 eV (2% of their mean size) and at most 0.02 eV, and adsorption energies by a mean of 0.03 eV (1% of their mean size) and at most 0.08 eV. In 1 case the larger cell gave no barrier."], "meanings": "An adsorption energy is from the clean slab and the free atom, and is negative where the atom binds. A barrier for hopping is the highest saddle on the lowest route that was found from the adatom's lowest site to a copy of it, less that site's energy. A structure counts as rearranged, and not as a site, if an atom of the slab has left its place, or if the adatom lies over 2 Å below where it would touch the slab from above (by covalent radii).", "doubts": ["Some of these results are doubtful; see the notes after them."], "energies_eV": {"barrier for hopping, in the easiest direction": {"r²SCAN+rVV10": 0.871, "HSE06": 0.664}, "adsorption energy": {"r²SCAN+rVV10": -3.964, "rev-vdW-DF2": -4.422, "PBEsol": -5.173, "HSE06+D3(BJ)": -3.46}, "adsorption energy in the rearranged structure": {"r²SCAN+rVV10": -5.196}}, "not_found": ["rev-vdW-DF2 has no barrier for hopping in the easiest direction, as the paths that were tried lead down into a rearranged structure.", "PBEsol has no barrier for hopping in the easiest direction, as its search ended with no route whose site and highest saddle it had both matched to converged ones."], "agreement_between_methods": ["The barrier for hopping spans 0.207 eV among these 2 methods, or 27% of their mean size.", "The adsorption energy spans 1.713 eV among these 4 methods, or 40% of their mean size.", "They agree on the sign of each energy that more than one of them gives."], "routes_in_r²SCAN+rVV10": {"barrier for hopping, in the easiest direction": "Routes of this height span the whole plane. On the corrected potential one of them has 5 moves, of 0.3, 0.8, 1.5, 0.8 and 0.4 Å, and advances by (-3.5, 0.0) Å."}, "sites_and_saddles_in_r²SCAN+rVV10": {"lowest site": {"nearest_neighbours_A": "1 S at 2.16, 2 S at 2.18", "height_over_the_clean_slab's_outermost_atom_A": 0.77, "most_displaced_atom_of_the_slab": "Pt, by 1.29 Å, with its neighbours 2 S at 2.24, 1 S at 2.28 Å", "adatom's_Bader_charge_e": 0.59, "adatom's_Hirshfeld_moment_muB": 0.0, "highest_filled_and_lowest_empty_level_at_the_sampled_k_points_from_the_vacuum_eV": {"r²SCAN+rVV10": [-5.83, -5.08], "HSE06+D3(BJ)": [-6.04, -4.78]}, "atoms_around_the_adatom_A": "Os 0.00 0.00 0.00; S 0.00 -2.03 -0.74; S 1.82 1.04 -0.60; S -1.82 1.04 -0.60; Pt 0.00 -0.29 -3.28; S 0.00 1.98 -3.38; Pt 1.74 2.98 -2.01; Pt -1.74 2.98 -2.01; Pt 1.78 -2.97 -2.07; Pt -1.78 -2.97 -2.07; Pt -3.57 0.02 -1.91; Pt 3.57 0.02 -1.91; S 0.00 4.01 -0.78; S -3.52 -2.05 -0.74; S 3.52 -2.05 -0.74; S 2.12 -0.99 -3.43; S -2.12 -0.99 -3.44"}, "saddle of the hop": {"energy_over_the_lowest_site_eV": 0.871, "nearest_neighbours_A": "1 S at 2.13, 1 S at 2.41, 1 Pt at 2.57", "height_over_the_clean_slab's_outermost_atom_A": 0.86, "most_displaced_atom_of_the_slab": "S, by 0.99 Å, with its neighbours 1 Os at 2.13, 1 Pt at 2.45 Å", "adatom's_Bader_charge_e": 0.52, "adatom's_Hirshfeld_moment_muB": 1.75, "cell's_moment_muB": 2.0, "highest_filled_and_lowest_empty_level_at_the_sampled_k_points_from_the_vacuum_eV": {"r²SCAN+rVV10": [-5.51, -4.91], "HSE06+D3(BJ)": [-5.72, -4.61]}, "adatom's_rough_share_of_the_motion_along_the_path": 0.73, "atoms_around_the_adatom_A": "Os 0.00 0.00 0.00; S 2.11 0.03 -0.28; S -2.22 -0.28 -0.88; Pt -0.53 -1.37 -2.11; S -0.42 2.59 -0.77; Pt 1.42 1.72 -2.01; S -0.33 0.67 -3.29; Pt -2.17 1.71 -2.14; S -0.47 -3.40 -0.86; Pt 3.20 -1.34 -1.98; S 1.38 -2.26 -3.17"}, "other site 1": {"energy_over_the_lowest_site_eV": 0.063, "nearest_neighbours_A": "2 S at 2.22, 1 S at 2.26, 1 S at 2.31, 2 Pt at 2.68, 1 Pt at 2.69", "height_over_the_clean_slab's_outermost_atom_A": -0.24, "most_displaced_atom_of_the_slab": "Pt, by 1.07 Å, with its neighbours 2 S at 2.26, 1 S at 2.36, 1 S at 2.38, 1 Os at 2.69 Å", "adatom's_Bader_charge_e": 0.78, "adatom's_Hirshfeld_moment_muB": 0.02, "cell's_moment_muB": 0.5, "atoms_around_the_adatom_A": "Os 0.00 0.00 0.00; S 0.80 1.99 0.58; S -1.33 -1.69 0.58; S 0.49 -0.28 -2.19; S 1.95 -1.12 0.52; Pt 2.40 0.81 -0.89; Pt 0.50 -2.48 -0.89; Pt -1.57 0.90 -2.00; S -2.87 1.65 -0.17; Pt 0.59 3.84 -0.91; Pt -3.03 -2.44 -0.91; S -1.04 3.06 -2.39; S -3.17 -0.63 -2.39"}, "other site 2": {"energy_over_the_lowest_site_eV": 0.368, "place": "0.3 Å from the site above Pt", "nearest_neighbours_A": "1 S at 2.18, 2 S at 2.30, 1 Pt at 2.60", "height_over_the_clean_slab's_outermost_atom_A": 0.96, "most_displaced_atom_of_the_slab": "S, by 0.52 Å", "adatom's_Bader_charge_e": 0.51, "adatom's_Hirshfeld_moment_muB": 1.14, "cell's_moment_muB": 2.0, "highest_filled_and_lowest_empty_level_at_the_sampled_k_points_from_the_vacuum_eV": {"r²SCAN+rVV10": [-5.35, -4.94]}, "atoms_around_the_adatom_A": "Os 0.00 0.00 0.00; S 1.82 1.05 -0.57; S -1.91 0.79 -1.00; S -0.27 -2.05 -1.00; Pt -0.42 -0.24 -2.55; Pt 1.53 2.90 -2.11; Pt 3.28 -0.12 -2.11; S -0.19 1.93 -3.44; S 1.58 -1.14 -3.44; S -0.25 3.93 -0.91; S 3.28 -2.18 -0.91; Pt -1.98 2.90 -2.18; Pt 1.53 -3.16 -2.18"}, "other site 3": {"energy_over_the_lowest_site_eV": 0.495, "nearest_neighbours_A": "1 S at 2.23, 1 S at 2.25, 1 S at 2.27, 1 S at 2.30, 1 Pt at 2.60, 1 Pt at 2.65, 1 Pt at 2.74", "height_over_the_clean_slab's_outermost_atom_A": 0.15, "most_displaced_atom_of_the_slab": "S, by 0.75 Å", "adatom's_Bader_charge_e": 0.73, "adatom's_Hirshfeld_moment_muB": 0.0, "highest_filled_and_lowest_empty_level_at_the_sampled_k_points_from_the_vacuum_eV": {"r²SCAN+rVV10": [-5.49, -5.23]}, "atoms_around_the_adatom_A": "Os 0.00 0.00 0.00; S -2.10 -0.72 0.21; S 0.18 0.03 -2.25; S 0.68 2.14 0.35; S 2.07 -0.99 0.14; Pt -1.91 0.99 -1.45; Pt 0.45 -2.17 -1.46; Pt 2.21 1.05 -1.24; S -3.49 2.06 -0.16; Pt -3.31 -2.06 -1.42; S 0.34 -4.13 -0.19; S -1.44 -2.99 -2.54; Pt 0.27 3.99 -1.28"}, "rearranged structure": {"energy_over_the_lowest_site_eV": -1.232, "place": "beneath the surface", "nearest_neighbours_A": "2 S at 2.22, 1 S at 2.27, 1 Pt at 2.43, 1 S at 2.50", "height_over_the_clean_slab's_outermost_atom_A": -0.8, "most_displaced_atom_of_the_slab": "Pt, by 2.00 Å, with its neighbours 2 S at 2.26, 1 Os at 2.43 Å", "adatom's_Bader_charge_e": 0.88, "adatom's_Hirshfeld_moment_muB": 0.0, "highest_filled_and_lowest_empty_level_at_the_sampled_k_points_from_the_vacuum_eV": {"r²SCAN+rVV10": [-5.91, -5.42]}, "atoms_around_the_adatom_A": "Os 0.00 0.00 0.00; S -1.78 1.00 0.85; S 1.78 1.00 0.85; S 0.00 -2.10 0.85; Pt 0.00 -0.76 -2.31; S 0.00 2.00 -1.50; S 2.19 -1.25 -2.03; S -2.19 -1.25 -2.03; Pt -1.78 3.05 -0.33; Pt 1.78 3.05 -0.33; Pt -3.54 -0.02 -0.45; Pt 3.54 -0.02 -0.45; Pt -1.80 -3.07 -0.47; Pt 1.80 -3.07 -0.48; S -3.53 -2.05 0.79; S 3.53 -2.05 0.79; S 0.00 4.07 0.90"}}, "in_the_other_searches": {"rev-vdW-DF2": {"lowest site": {"nearest_neighbours_A": "2 S at 2.24, 1 S at 2.27, 1 S at 2.34, 3 Pt at 2.68", "size_of_the_adatom's_moment_muB": 0.0}}, "PBEsol": {"lowest site": {"nearest_neighbours_A": "2 S at 2.23, 1 S at 2.26, 1 S at 2.32, 3 Pt at 2.66", "size_of_the_adatom's_moment_muB": 0.0}}}, "clean_surface": {"band_edges_on_a_Γ_centred_3x3_mesh_from_the_vacuum_eV": {"r²SCAN+rVV10": [-6.68, -4.6], "HSE06+D3(BJ)": [-7.04, -4.33]}, "the_same_at_the_k_points_of_the_adatom's_runs,_which_can_miss_the_edges": {"r²SCAN+rVV10": [-6.68, -4.6], "HSE06+D3(BJ)": [-7.08, -4.33]}}, "free_atom": {"moment_muB": {"r²SCAN+rVV10": 4.0, "rev-vdW-DF2": 4.0, "PBEsol": 4.0, "HSE06+D3(BJ)": 4.0}}, "notes_on_the_results": {"doubts": ["The search in r²SCAN+rVV10 ended with a site or path that DFT hadn't converged and that might change a barrier.", "The search met a structure in which the atom has gone beneath the surface, or displaced or reacted with its atoms, and which is 1.23 eV lower in r²SCAN+rVV10, 0.92 eV lower in rev-vdW-DF2 and 0.88 eV lower in PBEsol. So any barriers are those of a metastable adatom, and the barrier to that structure, which wasn't calculated, may be lower.", "In r²SCAN+rVV10 a path between sites that is lower than the hop leads down into a rearranged structure, on the corrected potential. It wasn't counted as a hop, so the atom may well sink or react before it hops, and no rates are given.", "In r²SCAN+rVV10 the other site 1 has partly filled or nearly touching levels, so the energy and moment there may depend on the cell and the k-mesh, and no polaron was sought.", "In r²SCAN+rVV10 and HSE06+D3(BJ) the spin differs between a site and its saddle. The barrier assumes that it changes freely, and a crossing of the two states elsewhere on the path could lie higher."]}, "run_times": ["r²SCAN+rVV10 scan of a sheet's lattice constant in the DFT code (3 atoms): 19 s on 8 vCPUs (AMD EPYC).", "r²SCAN+rVV10 relaxation of a clean slab (48 atoms): 124 s on 16 vCPUs (AMD EPYC).", "search for sites and paths on the learned potential PET-MAD-S v1.6.0 (49 atoms): 275 s on 8 vCPUs (AMD EPYC).", "r²SCAN+rVV10 single points that steer the search in the DFT code, 13 runs (49 atoms): 16 to 28 s each on one H100.", "search for sites and paths on the learned potential PET-OMat-S v1.0.0, corrected to the DFT points so far, 10 runs (49 atoms): 156 to 11,624 s each on 8 vCPUs (AMD EPYC, Intel Xeon).", "r²SCAN+rVV10 points that settle a minimum, and its search for lower states, in the DFT code, 7 runs (49 atoms): 38 to 83 s each on one H100.", "r²SCAN+rVV10 points that settle a saddle, and its search for lower states, in the DFT code, 8 runs (49 atoms): 42 to 125 s each on one H100.", "search for sites and paths on the learned potential PET-OMat-S v1.0.0, corrected to the DFT points so far, 4 runs (49 atoms): 4,219 to 9,930 s each on 16 vCPUs (AMD EPYC, Intel Xeon).", "r²SCAN+rVV10 single point of a clean slab, with the search for lower states, in the DFT code (48 atoms): 245 s on 16 vCPUs (AMD EPYC 9755).", "r²SCAN+rVV10 states of a free atom in the DFT code (1 atoms): 363 s on 8 vCPUs (AMD EPYC).", "r²SCAN+rVV10 single point of a clean slab, for its band edges, in the DFT code (48 atoms): 8 s on one H100.", "r²SCAN+rVV10 single points for the adatom's vibrations in the DFT code, 2 runs (49 atoms): 30 to 39 s each on one H100.", "rev-vdW-DF2 scan of a sheet's lattice constant in the DFT code (3 atoms): 51 s on 8 vCPUs (Intel Xeon).", "rev-vdW-DF2 relaxation of a clean slab, 2 runs (48 atoms): 15 to 245 s each on 16 vCPUs (Intel Xeon).", "rev-vdW-DF2 single point of a clean slab, with the search for lower states, in the DFT code (48 atoms): 75 s on 16 vCPUs (AMD EPYC 9755).", "rev-vdW-DF2 states of a free atom in the DFT code (1 atoms): 43 s on 8 vCPUs (AMD EPYC).", "rev-vdW-DF2 points that settle a saddle, and its search for lower states, in the DFT code, 3 runs (49 atoms): 39 to 197 s each on one H100.", "rev-vdW-DF2 points that settle a minimum, and its search for lower states, in the DFT code, 3 runs (49 atoms): 33 to 52 s each on one H100.", "rev-vdW-DF2 single points that steer the search in the DFT code, 5 runs (49 atoms): 16 to 28 s each on one H100.", "PBEsol scan of a sheet's lattice constant in the DFT code (3 atoms): 34 s on 8 vCPUs (Intel Xeon).", "PBEsol relaxation of a clean slab, 2 runs (48 atoms): 13 to 53 s each on 16 vCPUs (AMD EPYC, Intel Xeon).", "PBEsol single point of a clean slab, with the search for lower states, in the DFT code (48 atoms): 61 s on 16 vCPUs (AMD EPYC 9755).", "PBEsol states of a free atom in the DFT code (1 atoms): 23 s on 8 vCPUs (AMD EPYC).", "PBEsol points that settle a saddle, and its search for lower states, in the DFT code, 4 runs (49 atoms): 32 to 94 s each on one H100.", "PBEsol points that settle a minimum, and its search for lower states, in the DFT code, 3 runs (49 atoms): 34 to 47 s each on one H100.", "PBEsol single points that steer the search in the DFT code, 9 runs (49 atoms): 11 to 37 s each on one H100.", "HSE06+D3(BJ) single point of a clean slab, with the search for lower states, in the DFT code (48 atoms): 33 s on one H100.", "HSE06+D3(BJ) states of a free atom in the DFT code (1 atoms): 183 s on 8 vCPUs (Intel Xeon).", "HSE06+D3(BJ) single point of a clean slab, for its band edges, in the DFT code (48 atoms): 9 s on one H100.", "HSE06+D3(BJ) single points, with the search for lower states, in the DFT code (49 atoms): 57 s on one H100."]}